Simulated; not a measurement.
{"formula": "Y3Mg3IrPtCu", "space_group": "P-6", "property": "electric field gradients and quadrupole couplings", "method": {"name": "r²SCAN", "program": "dft", "known_error": "These runs use's own PAW data, which differ from the ground state's."}, "notes": ["The gradients are for atoms at rest. Vzz is the tensor's principal value of largest size. A coupling is the size of eQVzz/h, for the isotope's tabulated quadrupole moment Q (Stone, IAEA, INDC(NDS)-0833, 2021).", "Spin–orbit coupling is left out, which can move the gradients at and beside Ir and Pt. In our tests it moved some heavy elements' by next to nothing, and Bi's in Bi₂Se₃ by over half.", "We haven't compared a gradient at Pt with measurement, so the known error doesn't cover it."], "caution": "Some of these results are doubtful; see the notes after them.", "structure": {"cell": {"a": 7.417, "c": 3.949}, "sites": [["Y", "3j", 0.0786, 0.3246, 0], ["Mg", "3k", 0.4223, 0.3339, 0.5], ["Ir", "1b", 0, 0, 0.5], ["Pt", "1d", "1/3", "2/3", 0.5], ["Cu", "1e", "2/3", "1/3", 0]], "relaxed_in": "r²SCAN", "starting_structure": "a calculated one from the Open Quantum Materials Database"}, "values": {"sites": {"Y": {"Vzz_1e21_V_per_m2": 4.93, "asymmetry": 0.61}, "Mg": {"Vzz_1e21_V_per_m2": -0.51, "asymmetry": 0.06, "isotope": "25Mg", "quadrupole_coupling_size_MHz": 2.44, "highest_NQR_line_MHz": 0.73}, "Ir": {"Vzz_1e21_V_per_m2": 20.9, "asymmetry": 0.0, "Vzz_axis": "along c", "isotope": "191Ir", "quadrupole_coupling_size_MHz": 412, "highest_NQR_line_MHz": 206}, "Pt": {"Vzz_1e21_V_per_m2": 17.1, "asymmetry": 0.0}, "Cu": {"Vzz_1e21_V_per_m2": 1.1, "asymmetry": 0.0, "isotope": "63Cu", "quadrupole_coupling_size_MHz": 5.86, "highest_NQR_line_MHz": 2.93}}}, "ground_state": {"method": "r²SCAN", "program": "dft", "energy_above_hull_meV_per_atom": 0, "magnetic_order": "none"}, "notes_on_the_results": {"notes": ["By Löwdin's projections in the DFT code, Ir's d orbitals hold 8.35 electrons, and dxy + dx²−y² − (dxz + dyz)/2 − dz² is +0.04, with z along the axis of Vzz. These counts move charge from anions to cations, so they compare only between sites with like neighbours, and to about 0.03 electron. A positive imbalance makes Vzz more positive, but uneven p orbitals, which aren't counted, often outweigh it.", "The gradient at Pt is what is left of large parts that cancel.", "The gradient at Ir is less sure than the known error says.", "At Y, Mg, Pt and Cu, a coarser mesh of k-points may change the gradient by up to a quarter, or by 0.04 × 10²¹ V/m² where it is small."]}, "run_times": {"this_property": ["r²SCAN single point with electric field gradients (9 atoms, 2,541 k-points): 3.1 min on 4 vCPUs (Intel Xeon).", "r²SCAN single point with electric field gradients on a coarser k-mesh as a check (9 atoms, 1,200 k-points): 60 s on 4 vCPUs (Intel Xeon).", "r²SCAN single point (9 atoms, 588 k-points): 37 s on 4 vCPUs (AMD EPYC).", "Together these used 19 vCPU-minutes."]}}